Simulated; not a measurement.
{"formula": "Sn3(P2O7)2", "space_group": "P2_1/c", "property": "surface energy and band edges", "of": {"face": "(0 1 0)", "termination": "O (out of 3 O), with P at 1.50 Å, 2 O (out of 3 O) at 1.88 Å, O at 2.14 Å, 2 O at 2.27 Å, Sn at 2.51 Å, PO at 2.87 Å, Sn at 3.13 Å, PO at 3.39 Å, Sn at 3.75 Å, 2 O at 3.99 Å, O at 4.12 Å, 3 O at 4.40 Å, P at 4.76 Å, P at 5.94 Å, 3 O at 6.29 Å and O at 6.57 Å beneath it as cut"}, "method": {"name": "r²SCAN on a slab", "program": "dft"}, "notes": ["The cut isn't flat, but goes round some atoms.", "The cut breaks 2.9 Sn–O (2.10 Å) bonds per nm², for the two new faces together.", "The slab is bare and stoichiometric. A learned potential (PET-OMat) chose its cut and starting positions, from which r²SCAN relaxed it.", "The values leave out spin–orbit coupling.", "The remaining notes are on the crystal's structure and ground state.", "The gap in r²SCAN is typically 20 to 30% too narrow, by our tests."], "caution": "Some of these results are doubtful; see the notes after them.", "values": {"surface_energy_J_per_m2": null, "ionisation_energy_eV": null, "electron_affinity_eV": null}, "structure": {"cell": {"a": 9.184, "b": 8.866, "c": 7.805, "beta": 106.97}, "sites": [["Sn", "2a", 0, 0, 0], ["Sn", "4e", 0.3034, 0.0704, 0.7062], ["P", "4e", 0.1385, 0.6836, 0.8716], ["P", "4e", 0.3341, 0.4701, 0.7855], ["O", "4e", -0.0038, 0.1385, 0.7895], ["O", "4e", 0.1369, 0.6469, 0.4034], ["O", "4e", 0.1489, 0.5944, 1.039], ["O", "4e", 0.1939, 0.0989, 0.1462], ["O", "4e", 0.289, 0.6445, 0.8127], ["O", "4e", 0.3619, 0.1116, 0.4621], ["O", "4e", 0.5318, -0.0291, 0.7878]], "relaxed_in": "r²SCAN", "starting_structure": "a calculated one from the Materials Project", "slab": {"atoms": 84, "thickness_A": 17.7, "surface_cell": {"a": 7.8, "b": 9.18, "gamma": 107.0}}}, "ground_state": {"method": "r²SCAN", "program": "dft", "energy_above_hull_meV_per_atom": 34, "magnetic_order": "none"}, "notes_on_the_results": {"notes": ["More than 3.5 Å below the face, neighbouring atoms move 0.7 Å against each other as the slab relaxes, so it may no longer be a piece of this crystal. So its figures are unreliable, and none is given as a value.", "The remaining notes are on the crystal's structure and ground state.", "The crystal's relaxation moved far from the starting structure."], "on_the_method": {"known_error": "None applies, since it gives no value."}}, "run_times": {"this_property": ["The learned potential PET-OMat, first guess at the structure, which DFT may not use (42 atoms): 13 s on 4 vCPUs (AMD EPYC).", "The learned potential PET-OMat, screening and relaxations of candidate slabs, 4 runs: from 2.0 min (at most 128 atoms, 1 face) to 13 min (at most 128 atoms, 12 faces) on 16 vCPUs (AMD EPYC), summing to 26 min.", "r²SCAN relaxation in a fixed cell, 5 runs (cell with vacuum): from 51 s (84 atoms, 4 k-points, 7 steps) to 3.0 min (126 atoms, 4 k-points, 15 steps) on 16 vCPUs (Intel Xeon), summing to 10 min.", "r²SCAN single point, 9 runs: from 7 s (42 atoms, 24 k-points) to 91 s (126 atoms, 6 k-points, cell with vacuum) on 16 vCPUs, summing to 5.4 min.", "r²SCAN single point with band energies, 2 runs (126 atoms, bands at 14 k-points, cell with vacuum): 2.6 min (4 k-points) and 3.7 min (6 k-points) on 16 vCPUs (Intel Xeon).", "r²SCAN single point with band energies, 2 runs (42 atoms, 12 k-points, bands at 1 k-point): 14 s each on 4 vCPUs (AMD EPYC).", "HSE06 single point with band energies (42 atoms, 12 k-points, bands at 4 k-points): 61 s on 16 vCPUs (Intel Xeon).", "HSE06 single point (84 atoms, 4 k-points, cell with vacuum): 3.8 min on 16 vCPUs (Intel Xeon).", "Together these used 14 vCPU-hours.", "These runs were for 3 cuts of its faces together."]}}